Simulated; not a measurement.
{"fragment": "CH3NCCH2", "formula": "C3H5N", "face": "MnP-type RhSi(011)", "about": "Part of a network of reactions for the thermal atomic layer deposition of RhSi on itself. The slab was cut from the crystal at rev-vdW-DF2's lattice (a = 5.570, b = 3.107, c = 6.393 Å), and is 7.0 Å thick, with its lowest 50% of atoms held and Si outermost. In rev-vdW-DF2 it had the lowest surface energy of 38 endings of 9 low-index faces that aren't polar, each in its smallest cell, at chemical potentials midway between those of the film's equilibria with its two neighbouring solids. In rev-vdW-DF2's tests of this slab with Cl, CO and an adatom, a finer k-mesh than the energies' moved an energy of adsorption by up to 0.02 eV (1.2%), and more held layers by 0.05 eV (3.8%), where the percentages are of those energies' mean size. The film is taken to be this form of the crystal, though it may grow in another, or be amorphous.", "method": "Plane-wave PAW DFT. rev-vdW-DF2 made the structures and vibrations, from starts that learned potentials proposed, and r²SCAN+rVV10, optB88-vdW and RPBE are single points on those structures. optB88-vdW is close kin to rev-vdW-DF2, so their agreement shows little, and RPBE has no dispersion, so it binds large fragments too weakly. A star marks what is adsorbed. Each fragment is alone in its cell on a clean face, where a film that grows is crowded and rough. Energies are electronic, with no zero-point energy unless they say so. The slab is Rh48Si48, with its lowest 48 atoms held, in a cell of 1.58 nm² by 25 Å, with a dipole correction. Its k-mesh is 2×2 shifted for structures and 2×2 shifted for energies, which are extrapolated from a Gaussian smearing of 0.2 eV. Each energy had a search for lower electronic states. rev-vdW-DF2's also tested for a magnet, and the other methods have spin only where it found one. Free molecules and solids were relaxed in rev-vdW-DF2 too, in cells and meshes of their own, and each method has one cutoff for them and the slab. Atoms count as bonded within 1.22 times the sum of their covalent radii plus 0.1 Å, and hollows of different stacking aren't told apart. Wavenumbers are with the slab held still, so by the reduced mass the stretch of a bond to one of its atoms is too low, by up to about half where that atom is much the lighter.", "search": "The learned potential PET-MAD relaxed 112 starts, which were made by docking it at random sites. It then tried 64 changes to the lowest. Another learned potential relaxed 144 more starts. DFT relaxed 5 of the proposed structures.", "known_errors": ["Against 9 binding energies of H, O and small molecules on Ru, Rh and Ir, derived from measurements, the mean absolute error was 0.33 eV (29% of the mean size) in rev-vdW-DF2, 0.49 (43%) in r²SCAN+rVV10, 0.33 (29%) in optB88-vdW and 0.29 (25%) in RPBE. In rev-vdW-DF2, all of them were too strong. RPBE's error is mostly that of NH₃ and two alkanes, which it binds too weakly or not at all. In rev-vdW-DF2, 7 differences between them of over 0.2 eV (0.61 on average) were 25% off, and 100% had the right sign. So rev-vdW-DF2 missed our pass mark (0.2 eV and 25%, with differences under 50% off and 85% right in sign). Trends between faces are barely tested. No measured case had a halogen, a precursor or a large ligand, or was on Mo or a compound.", "A random 75 early fragments were searched again, about three times as hard and from another seed. In rev-vdW-DF2 that found a state over 0.1 eV lower (3% of a mean formation energy) in 6 of them, by at most 0.8 eV. The larger ones among them had had about 50 to 65 starts on PET-MAD, where later ones have 112."], "adsorption_energy_eV": {"reaction": "CH3NCCH2(g) → CH3NCCH2*", "rev-vdW-DF2": -2.26, "r²SCAN+rVV10": -2.54, "optB88-vdW": -2.18, "RPBE": -1.24, "range": "1.30 eV, 63% of their mean size (0.36 eV without RPBE)", "signs": "agree"}, "formation_energy_eV": {"reaction": "3 CH4(g) + NH3(g) → CH3NCCH2* + 5 H2(g)", "rev-vdW-DF2": 2.85, "r²SCAN+rVV10": 3.15, "optB88-vdW": 2.84, "RPBE": 4.13, "range": "1.29 eV, 40% of their mean size (0.31 eV without RPBE)", "signs": "agree"}, "desorption": {"about": "Whole, by detailed balance with an ideal gas, assuming that every collision sticks with no barrier, on 15 sites a nm². It may react sooner. The adsorbate's atoms vibrate harmonically on a rigid slab, with imaginary modes and those under 50 cm⁻¹ raised to that, which understates the entropy of what is loosely bound.", "°C": [200, 300, 400], "rev-vdW-DF2_zero_point_change_on_adsorbing_eV": 0.09, "free_energy_of_adsorption_at_10_Pa_eV": {"rev-vdW-DF2": [-0.78, -0.49, -0.19], "r²SCAN+rVV10": [-1.07, -0.77, -0.48], "optB88-vdW": [-0.71, -0.41, -0.12], "RPBE": [0.23, 0.53, 0.82]}, "log10_rate_constant_per_s": {"rev-vdW-DF2": [-4.3, -0.3, 2.5], "r²SCAN+rVV10": [-7.4, -2.8, 0.4], "optB88-vdW": [-3.5, 0.4, 3.1], "RPBE": [6.5, 8.6, 10.1], "range": [13.9, 11.4, 9.7], "range_without_RPBE": [3.9, 3.2, 2.7]}}, "in_rev-vdW-DF2": {"bonded": "C to 1 Si; C to 1 Rh and 2 Si; N to 1 Si", "bonds_to_the_slab_Å": {"C1–Si(s)": [2.03], "C4–Rh(s)": [2.06], "C4–Si(s)": [2.4, 2.41], "N5–Si(s)": [1.82]}, "own_bonds_Å": {"C1–H2": 1.1, "C1–H3": 1.1, "C1–C4": 1.46, "C4–N5": 1.33, "N5–C6": 1.46, "C6–H7": 1.1, "C6–H8": 1.1, "C6–H9": 1.1}, "bader_charge_e": -1.04, "bader_charges_e": {"C1": -0.49, "H2": 0.05, "H3": 0.03, "C4": 0.38, "N5": -1.42, "C6": 0.33, "H7": 0.03, "H8": 0.03, "H9": 0.03}, "work_function_eV": {"clean": 4.84, "with_it": 4.29}, "d_band_centre_of_the_bonded_atoms_when_clean_eV": -2.06, "largest_move_of_a_slab_atom_Å": 0.2, "wavenumbers_cm-1": "86 131 155 198 254 285 390 404 528 674 729 902 948 1036 1081 1105 1156 1349 1395 1429 1436 1454 2929 2949 3003 3018 3037", "poses_and_their_eV_above_it_on_the_structures_mesh": [["C to 1 Si; C to 1 Rh and 2 Si; N to 1 Si", 0.0], ["C to 1 Si; C to 1 Rh and 1 Si; N to 1 Si", 0.02], ["C to 1 Rh (×2); N to 1 Si", 0.05], ["C to 1 Si; C to 1 Rh and 2 Si; N to 1 Si", 0.14], ["C to 1 Rh (×2); N to 1 Si", 0.2]], "structure_Å": "C1 0.00 0.00 1.93; H2 -0.19 1.08 1.94; H3 0.39 -0.36 2.90; C4 -1.03 -0.80 1.28; N5 -1.42 -2.00 1.72; C6 -1.16 -2.53 3.05; H7 -0.11 -2.86 3.15; H8 -1.81 -3.40 3.22; H9 -1.37 -1.77 3.82; Si(s) 1.04 -0.19 0.20; Rh(s) -1.22 -0.57 -0.75; Si(s) -1.50 -2.85 0.11"}, "run_times": ["a search for a fragment's poses with the learned potential PET-MAD (105 atoms): 448 s on 16 vCPUs (AMD EPYC).", "relaxations with a learned potential, and not DFT (105 atoms): 20 s on one shared H100.", "rev-vdW-DF2 relaxation of a slab, 6 runs (96 to 105 atoms): 34 to 179 s each on 16 vCPUs (AMD EPYC).", "rev-vdW-DF2 single point on a slab, with a search for lower electronic states, 4 runs (96 to 105 atoms): 30 to 631 s each on 16 vCPUs (AMD EPYC).", "r²SCAN+rVV10 single point on a slab, with a search for lower electronic states, 2 runs (96 to 105 atoms): 138 to 182 s each on 16 vCPUs (AMD EPYC).", "optB88-vdW single point on a slab, with a search for lower electronic states, 2 runs (96 to 105 atoms): 26 to 54 s each on 16 vCPUs (AMD EPYC, Intel Xeon).", "RPBE single point on a slab, with a search for lower electronic states, 2 runs (96 to 105 atoms): 19 to 57 s each on 16 vCPUs (AMD EPYC).", "rev-vdW-DF2 force constants of an adsorbate by finite differences in the DFT code, 2 runs (105 atoms): 479 to 659 s each on 16 vCPUs (AMD EPYC)."]}